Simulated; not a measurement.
{"formula": "Hf4CoPt", "space_group": "I422", "property": "altermagnetism and spin splitting", "method": {"name": "r²SCAN", "program": "dft", "known_error": "Its classing of a given order agreed with a second analysis for all 137 antiferromagnets in our tests, so it is as sure as the calculated order and structure."}, "notes": ["In the calculated order, spins are opposed in half of the Co–Co pairs at 5.32 Å and in all at 5.48 Å. The real crystal's pattern can be another.", "The values leave out spin–orbit coupling.", "The remaining notes are on the crystal's structure and ground state.", "r²SCAN puts the magnetic metals Cr, Fe and Co too low in energy beside many of their compounds, so one that has been made can seem unstable, most of all where that element is among its competing phases.", "r²SCAN can give a metal moments that are too large, or that the real one lacks, and can choose the wrong order."], "values": {"is_altermagnet": false, "largest_spin_moment_within_a_sphere_μB": 0.93}, "structure": {"cell": {"a": 6.442, "c": 5.484}, "sites": [["Hf", "8j", 0.168, 0.668, 0.25], ["Co", "2a", 0, 0, 0], ["Pt", "2b", 0, 0, 0.5]], "relaxed_in": "r²SCAN", "starting_structure": "a calculated one, made by putting other elements into a structure from the Materials Project or the Crystallography Open Database and relaxing it with the learned potential PET-OMat"}, "ground_state": {"method": "r²SCAN", "program": "dft", "energy_above_hull_meV_per_atom": 70, "magnetic_order": "antiferromagnetic"}, "notes_on_the_results": {"notes": ["It isn't an altermagnet, since a translation takes one spin's atoms to the other's, which makes the two spins' bands the same at every k-point. None of the orders that were searched is one."]}}